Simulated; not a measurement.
{"formula": "RbK3Cu2As2", "space_group": "Pm", "property": "spin–orbit splittings at the band edges", "method": {"name": "r²SCAN with spin–orbit coupling", "program": "dft", "known_error": "In our tests on 11 semiconductors with no atom heavier than tellurium, r²SCAN's split-off energies were typically 5% under the measured ones (in Carrier and Wei, arXiv:cond-mat/0403409), while its gaps are usually too narrow, and its spin splittings have had only one test against measurement (Sakano et al., arXiv:1205.3005)."}, "notes": ["The bands, and so the gap, were made self-consistent with spin–orbit coupling, with no atom moved.", "Coordinates of k are in the reciprocal axes of the conventional cell.", "The remaining notes are on the crystal's structure and ground state.", "The gap in r²SCAN+rVV10 is typically 20 to 30% too narrow, by our tests."], "values": {"r²SCAN_gap_without_the_coupling_eV": 1.33, "r²SCAN_gap_with_the_coupling_eV": 1.32, "valence_top_at": "zone-boundary point k = (0.5, 0, −0.5)", "conduction_bottom_at": "Γ", "valence_spin_splitting_meV": 0, "valence_spin_splitting_coefficient_α_eV_Å": "under 0.05", "conduction_spin_splitting_meV": 0, "conduction_spin_splitting_coefficient_α_eV_Å": 0.07}, "structure": {"cell": {"a": 6.127, "b": 5.839, "c": 6.495, "beta": 106.39}, "sites": [["Rb", "1a", 0, 0, 0], ["K", "1a", 0.3465, 0, 0.6721], ["K", "1b", 0.0732, 0.5, 0.3583], ["K", "1b", 0.731, 0.5, 0.6881], ["Cu", "2c", 0.5415, 0.2514, 0.1822], ["As", "1a", 0.7665, 0, 0.4297], ["As", "1b", 0.3123, 0.5, 0.9354]], "relaxed_in": "r²SCAN+rVV10", "starting_structure": "a calculated one from the Open Quantum Materials Database"}, "ground_state": {"method": "r²SCAN+rVV10", "program": "dft", "energy_above_hull_meV_per_atom": 4, "magnetic_order": "none"}, "notes_on_the_results": {"notes": ["Without the coupling, neither edge is a threefold level that lies clear of the other bands, so no split-off energy is given.", "Spins at the valence edge: the band's two branches lie within 1 meV of each other. Near the zone-boundary point k = (0.5, 0, −0.5) they have no splitting that is linear in k, or one with a coefficient under 0.05 eV Å. The fit gives about 0.010, which is too small to be resolved here.", "Spins at the conduction edge: the band's two branches lie within 1 meV of each other. Near Γ they part by 2αk, with a linear coefficient α of 0.07 eV Å along [0 1 0] and next to nothing across it. The spins keep mostly to one axis, along [1 0 −1]. Their component along it makes up 97% of their squared length, with each direction of k weighted by its splitting squared. Rashba's pattern makes up 64% of the spins' squared length, with the same weights."]}, "run_times": {"this_property": ["r²SCAN single point, 2 runs (8 atoms): 7 s (40 k-points) and 19 s (180 k-points) on 4 vCPUs (AMD EPYC).", "r²SCAN single point with band energies, 2 runs (8 atoms, 40 k-points): 8 s (bands at 10 k-points) and 20 s (bands at 111 k-points) on 4 vCPUs (AMD EPYC).", "r²SCAN+SOC single point with band energies (8 atoms, 40 k-points, with a search for the band edges over many further k-points): 24 s on 16 vCPUs (AMD EPYC).", "Together these used 10 vCPU-minutes."]}}